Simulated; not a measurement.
{"formula": "Na4H2O", "space_group": "Pbam", "property": "refractive index and optical absorption", "method": {"name": "r²SCAN by independent particles, moved to HSE06's gap, without excitons, local fields, phonons or spin–orbit coupling", "program": "dft", "known_error": "In our tests on 54 crystals with direct gaps over 1.2 eV, it missed the refractive index measured below the gap by 3% on average, while Abbe numbers were about a quarter too high, and absorption near the edge was often only half the measured."}, "notes": ["The onsets share the error of HSE06's gap. In our tests on 150 semiconductors to which it gave 1 to 4 eV, HSE06 missed the measured gap by 0.3 eV on average, and was up to about 1 eV too narrow in ionic ones.", "Coordinates of k are in the reciprocal axes of the conventional cell.", "The remaining notes are on the crystal's structure and ground state.", "The gap in r²SCAN is typically 20 to 30% too narrow, by our tests."], "values": {"refractive_index_at_long_wavelengths": 1.63, "electronic_permittivity": 2.66, "refractive_index_at_589_nm": 1.68, "refractive_index_at_589_nm_by_polarisation": {"along a": 1.69, "along b": 1.71, "along c": 1.65}, "birefringence_at_long_wavelengths": 0.05, "birefringence_at_589_nm": 0.058, "abbe_number": 16, "onset_of_direct_absorption_at_1_per_μm_eV": 3.72, "onset_above_band_gap_eV": 0.21, "onset_of_direct_absorption_at_10_per_μm_eV": 4.25, "direct_absorption_at_589_nm_per_μm": 0, "efficiency_of_an_ideal_solar_cell_0.5_μm_thick_by_direct_absorption_percent": 0.4}, "structure": {"cell": {"a": 5.863, "b": 10.343, "c": 3.52}, "sites": [["Na", "4g", 0.1666, 0.1945, 0], ["Na", "4h", 0.229, 0.9566, 0.5], ["O", "2a", 0, 0, 0], ["H", "4h", 0.046, 0.68, 0.5]], "relaxed_in": "r²SCAN", "starting_structure": "a calculated one from the Alexandria database"}, "ground_state": {"method": "r²SCAN", "program": "dft", "energy_above_hull_meV_per_atom": 45, "magnetic_order": "none"}, "notes_on_the_results": {"notes": ["Every transition is moved up by 0.84 eV, which makes the least direct gap 3.67 eV, as in HSE06. The band gap in HSE06 is 3.51 eV, and without phonons nothing is absorbed between the two.", "The transition across r²SCAN's least direct gap, at a point near k = (0.27, 0, 0), is weak: its Kane energy 2|p|²/m is 0.50 eV, as a mean over polarisations (0.00 along a, 0.00 along b and 1.5 along c). That is summed over the 2 transitions within about 0.03 eV of the lowest. The first transition at that point whose mean Kane energy is 1 eV or more lies 0.47 eV higher.", "Some polarisation reaches 1 per μm at 3.68 eV, and at 4.00 eV all of them do, a spread of 0.33 eV. By axis, it is first reached at 3.98 eV along a, 4.00 eV along b and 3.68 eV along c.", "Up to 11 eV, the mean ε₂, smoothed by 0.1 eV, has peaks of 2.2 at 5.3 eV, 3.6 at 6.5 eV and 4.6 at 7.3 eV."]}, "run_times": {"this_property": ["HSE06 single point with band energies (14 atoms, 48 k-points, bands at 1 k-point): 8 s on 16 vCPUs (AMD EPYC).", "r²SCAN single point with independent-particle optics (14 atoms, 72 k-points, 89 bands, k·p interpolation between the k-points): 48 s on 4 vCPUs (Intel Xeon).", "r²SCAN single point with independent-particle optics (14 atoms, 72 k-points, 1 k-point for the optics, 24 empty bands): 14 s on 4 vCPUs (Intel Xeon).", "Together these used 6.3 vCPU-minutes."]}}